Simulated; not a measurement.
{"formula": "Cs2NaLaBr6", "space_group": "Fm-3m", "property": "phonon spectrum", "method": {"name": "harmonic phonons by finite displacements in r²SCAN+rVV10", "program": "Our DFT code for the forces and phonopy 4.13 for the interpolation, with our own scripts for the force constants and sums", "known_error": "In our tests of r²SCAN, 11 of 136 crystals with a measured structure had an imaginary mode, and in 7 crystals whose lowest mode was at 20i to 73i cm⁻¹, VASP's lay within 9 cm⁻¹ of it."}, "notes": ["The force constants are from frozen waves at 6 distinct wavevectors, on a superlattice that is at least 22 Å across.", "The LO–TO splitting is from Born charges and ε∞ found by perturbation theory in our DFT code with r²SCAN.", "The optical frequencies at Γ are without the shift of the longitudinal modes.", "The zone's boundary is listed only where a wave doubles the cell.", "The dispersion's lines are in the reciprocal axes of the conventional cell, and run from Γ up to the wave that doubles the primitive cell. A point with * is interpolated, which is least sure for the lowest branches, and can make a real mode imaginary. At ζ = 0 the longitudinal modes have their shift for that direction.", "A negative frequency is an imaginary one.", "The remaining notes are on the crystal's structure and ground state.", "The gap of a halide in r²SCAN+rVV10 is typically 25 to 35% too narrow, by our tests."], "caution": "Some of these results are doubtful; see the notes after them.", "structure": {"cell": {"a": 11.466}, "sites": [["Cs", "8c", 0.25, 0.25, 0.25], ["Na", "4a", 0, 0, 0], ["La", "4b", 0.5, 0.5, 0.5], ["Br", "24e", 0.2471, 0, 0]], "relaxed_in": "r²SCAN+rVV10", "starting_structure": "a calculated one from the Materials Project"}, "values": {"has_imaginary_modes": true, "most_imaginary_frequency_cm-1": -25, "most_imaginary_at": "Γ", "highest_frequency_cm-1": 221, "optical_frequencies_at_gamma_cm-1": [-25, -25, -25, 32, 32, 32, 33, 33, 33, 37, 37, 37, 62, 62, 62, 67, 67, 67, 146, 146, 174, 174, 174, 181, 193, 193, 193], "highest_longitudinal_frequency_at_gamma_cm-1": 221, "frequencies_at_zone_boundary_cm-1": {"X": [-24, 26, 26, 28, 28, 29, 32, 32, 40, 40, 40, 44, 44, 46, 46, 50, 50, 61, 61, 61, 70, 146, 166, 174, 174, 176, 176, 193, 193, 193], "L": [19, 22, 22, 22, 23, 23, 30, 30, 31, 31, 32, 37, 51, 51, 54, 59, 59, 66, 75, 75, 84, 132, 132, 140, 175, 175, 193, 193, 207, 215]}, "dispersion_cm-1": {"(ζ, 0, 0)": {"ζ = 0": [-25, -25, -25, 0, 0, 0, 32, 32, 32, 33, 33, 37, 37, 37, 46, 62, 62, 67, 67, 67, 75, 146, 146, 174, 174, 175, 181, 193, 193, 221], "ζ = 1/2": [-25, 12, 12, 17, 17, 30, 32, 32, 33, 33, 33, 38, 40, 40, 56, 60, 60, 63, 63, 68, 79, 134, 146, 167, 174, 174, 193, 193, 194, 210], "ζ = 1": [-24, 26, 26, 28, 28, 29, 32, 32, 40, 40, 40, 44, 44, 46, 46, 50, 50, 61, 61, 61, 70, 146, 166, 174, 174, 176, 176, 193, 193, 193]}, "(ζ, ζ, 0)": {"ζ = 0": [-25, -25, -25, 0, 0, 0, 32, 32, 32, 33, 33, 37, 37, 37, 46, 62, 62, 67, 67, 67, 75, 146, 146, 174, 174, 175, 181, 193, 193, 221], "ζ = 1/2": [6, 17, 20, 23, 24, 30, 30, 30, 32, 34, 35, 38, 41, 46, 52, 60, 61, 62, 66, 75, 82, 132, 136, 158, 174, 175, 193, 193, 200, 212], "ζ = 1": [-24, 26, 26, 28, 28, 29, 32, 32, 40, 40, 40, 44, 44, 46, 46, 50, 50, 61, 61, 61, 70, 146, 166, 174, 174, 176, 176, 193, 193, 193]}, "(ζ, ζ, ζ)": {"ζ = 0": [-25, -25, -25, 0, 0, 0, 32, 32, 32, 33, 33, 37, 37, 37, 46, 62, 62, 67, 67, 67, 75, 146, 146, 174, 174, 175, 181, 193, 193, 221], "ζ = 1/4*": [-18, -15, -15, 19, 19, 29, 32, 32, 32, 33, 34, 34, 42, 42, 48, 64, 64, 67, 67, 67, 79, 139, 139, 154, 175, 175, 193, 193, 198, 218], "ζ = 1/2": [19, 22, 22, 22, 23, 23, 30, 30, 31, 31, 32, 37, 51, 51, 54, 59, 59, 66, 75, 75, 84, 132, 132, 140, 175, 175, 193, 193, 207, 215]}}, "density_of_states": {"bin_width_cm-1": 20, "percent_of_modes": [4, 33, 14, 15, 1, 0, 4, 5, 8, 9, 4, 0], "percent_imaginary": 3.3}, "mean_frequency_cm-1": null, "zero_point_energy_meV_per_atom": null, "vibrational_entropy_J_per_K_mol_atoms": null, "isochoric_heat_capacity_J_per_K_mol_atoms": null}, "ground_state": {"method": "r²SCAN+rVV10", "program": "our DFT code", "energy_above_hull_meV_per_atom": 24, "magnetic_order": "none"}, "notes_on_the_results": {"notes": ["There are imaginary modes at 3 of the 6 wavevectors that were calculated. The lowest calculated mode is 25i cm⁻¹ at Γ. It has 100% of its kinetic energy on Br. Br moves furthest. So the crystal would distort at 0 K, unless zero-point motion prevents it. Heat can make such a structure stable, which harmonic phonons can't show.", "The sums over the modes don't count as values, since they need every mode to be real. With every imaginary mode, which is 3.3% of all, taken as a real one of the same size, the sums over the zone give a mean frequency of 82 cm⁻¹, a zero-point energy of 15.2 meV per atom, and at 298 K an entropy of 56.5 and a heat capacity of 24.4 J/(K·mol of atoms). The lowest gap in the spectrum runs from 84 to 132 cm⁻¹."]}, "run_times": {"this_property": ["Our DFT code, r²SCAN+rVV10 single point, 5 runs (10 atoms, 32 k-points): 9 to 16 s each on 4 vCPUs (AMD EPYC), summing to 72 s.", "Our DFT code, r²SCAN+rVV10 single point, 20 runs: from 10 s to 27 s (both of those: 20 atoms, 16 k-points) on 16 vCPUs, summing to 5.8 min.", "Our DFT code, r²SCAN DFPT permittivity and Born charges with their ground state (10 atoms, 3×3×3 k-mesh, further k-points of its own for the field's response): 17 s on 4 vCPUs (AMD EPYC).", "phonopy, phonon spectrum and thermal properties from given force constants (10 atoms): 2 s on 4 vCPUs (AMD EPYC).", "phonopy, phonon density of states from given force constants (10 atoms): 3 s on 4 vCPUs (AMD EPYC).", "phonopy, phonon dispersion from given force constants (10 atoms): 2 s on 4 vCPUs (AMD EPYC).", "Together these used 99 vCPU-minutes."]}}